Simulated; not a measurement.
{"formula": "Na4LiCo3O8", "space_group": "C2/m", "property": "relaxed structure and formation energy", "method": {"name": "r²SCAN+U (U = 2.3 eV on Co)", "program": "dft", "known_error": "On oxides and halides with a U in our tests, it missed measured formation enthalpies by 0.03 eV per atom and volumes by 1% on average. Its competing phases and elements may have used any of our builds. Put on one zero, their energies agreed within 0.13 meV per atom in nine of ten, but about one magnetic run in fifty ended in another state."}, "notes": ["A learned potential took the relaxation's first steps, and DFT finished it. No distortion of lower symmetry was looked for, except any that an order of spins or orbitals brings, so the crystal may be unstable against one.", "The hull is built from a list of measured and predicted phases of these elements, in the same method. Most of those were relaxed by a learned potential and then loosely by DFT, which in a few left the potential's cell as it was.", "The energies of the metals with a U, and of O₂, F₂ and Cl₂, each have a shift that is fitted to measured formation enthalpies.", "A label such as Na1 counts that element's sites, in the structure's order.", "The formation energy is relative to bcc Na, bcc Li, Co's fitted energy and O₂'s fitted energy.", "Our list of phases has no other structure of this formula, so none was compared.", "In our tests on oxides, the gap in r²SCAN with a U missed measured ones by 0.5 eV on average, and was about as often too wide as too narrow.", "r²SCAN+U can choose the wrong magnetic order, or give one to a crystal that really has none.", "With a U, an order of the d orbitals can distort a crystal far more than it really does."], "caution": "Some of these results are doubtful; see the notes after them.", "structure": {"cell": {"a": 9.979, "b": 5.791, "c": 6.171, "beta": 122.91}, "sites": [["Na", "2a", 0, 0, 0], ["Na", "2b", 0, 0.5, 0], ["Na", "4e", 0.25, 0.25, 0], ["Li", "2c", 0, 0, 0.5], ["Co", "2d", 0, 0.5, 0.5], ["Co", "4f", 0.25, 0.25, 0.5], ["O", "4i", 0.2408, 0, 0.6899], ["O", "4i", 0.268, 0, 0.3061], ["O", "8j", 0.0272, 0.2625, 0.3078]], "relaxed_in": "r²SCAN+U (U = 2.3 eV on Co)", "before_relaxation": {"source": "a guess, made by putting other elements into another crystal's structure, and relaxing or resizing it with learned potentials", "space_group": "R-3m", "cell": {"a": 5.749, "c": 15.514}, "sites": [["Na", "3a", 0, 0, 0], ["Na", "9e", 0.5, 0, 0], ["Li", "3b", 0, 0, 0.5], ["Co", "9d", 0.5, 0, 0.5], ["O", "6c", 0, 0, 0.2312], ["O", "18h", 0.1565, 0.8435, 0.1028]]}}, "values": {"formation_energy_eV_per_atom": -1.494, "energy_above_hull_meV_per_atom": 22, "band_gap_eV": 1.1, "density_g_per_cm3": 4.48, "volume_Å3_per_atom": 9.36, "magnetic_order": "antiferromagnetic", "kind_of_order_is_decided_in_this_method": true, "net_moment_μB_per_formula_unit": 0.0, "dimensions_of_bonding": 3, "is_polar": false, "nearest_neighbours_Å": {"Co–O": 1.87, "Li–O": 2.02, "Na–O": 2.23}, "neighbours": {"Na1": "6 O (2 at 2.29 and 4 at 2.33 Å) [NaO₆ octahedron, angles 76 to 104°]", "Na2": "6 O (2 at 2.23 and 4 at 2.24 Å)", "Na3": "6 O (2 at 2.31 and 4 at 2.36 Å) [NaO₆ octahedron, angles 77 to 103°]", "Li": "6 O (2 at 2.02 and 4 at 2.04 Å) [LiO₆ octahedron, angles 81 to 99°]", "Co1": "6 O (4 at 1.93 and 2 at 1.94 Å) [CoO₆ octahedron, angles 82 to 98°]", "Co2": "6 O (2 at 1.87, 2 at 1.90 and 2 at 1.95 Å) [CoO₆ octahedron, angles 82 to 98°]", "O1 and O3": "2 Co at 1.87 to 1.93 Å, 1 Li at 2.02 to 2.04 Å and 3 Na at 2.23 to 2.36 Å", "O2": "3 Co (1 at 1.94 and 2 at 1.95 Å) and 3 Na (1 at 2.29 and 2 at 2.31 Å)"}, "shortest_distances_of_other_pairs_Å": {"Na–Na": 2.88, "Li–Co": 2.88, "Co–Co": 2.88, "Na–Li": 3.08, "Na–Co": 3.08}, "lowest_mixture_of_other_formulas": [{"formula": "NaCoO2", "space_group": "R-3m", "share_of_atoms": 0.75, "formation_energy_eV_per_atom": -1.532, "structure_is_from": "the Materials Project"}, {"formula": "NaLiO2", "space_group": "P6_3/mmc", "share_of_atoms": 0.25, "formation_energy_eV_per_atom": -1.466, "structure_is_from": "our own calculations"}], "energy_above_that_mixture_meV_per_atom": 22}, "notes_on_the_results": {"notes": ["The crystal's structure is within 0.1 Å of space group R-3m.", "The crystal's relaxation began in space group R-3m with 16 atoms in the primitive cell, and didn't keep that symmetry.", "Through their 6 O, Na1 and Na3 each share edges with 6 Na, 2 Li and 4 Co, and corners with 6 Co. Through its 6 O, Na2 shares edges with 6 Na and 6 Co, and corners with 6 Li. Through its 6 O, Li shares edges with 6 Na and 6 Co, and corners with 6 Na. Through its 6 O, each Co shares edges with 6 Na, 2 Li and 4 Co, and corners with 6 Na.", "Occupations of the d shells' natural orbitals, out of 1 for each spin, with U = 2.3 eV on Co: Co1, 0.99 × 2, 0.98, 0.36, 0.31 in both spins; Co2, majority 1.00 × 2, 0.99, 0.56, 0.48 and minority 1.00, 0.99, 0.51, 0.32, 0.26.", "The electrons with a U may settle in several states, and this is the lowest that a search found in this cell. The orbitals with a U have less symmetry than the starting structure, and the atoms were free to follow.", "Whether the band gap is direct is left open, since the calculated cell, of 32 atoms, is nearly 8 copies of a smaller one, whose bands it folds together."]}, "run_times": {"relaxation_and_ground_state": ["The learned potential PET-OMat, first guess at the structure, which DFT may not use (16 atoms): 9 s on 4 vCPUs (AMD EPYC).", "r²SCAN+U single point, 20 runs: from 15 s to 92 s (both of those: 16 atoms, 4×4×4 k-mesh, spin-polarised) on 4 vCPUs (Intel Xeon), summing to 17 min.", "r²SCAN+U single point, 18 runs (spin-polarised): from 12 s (16 atoms, 5×5×5 k-mesh, light settings) to 1.8 min (32 atoms, 144 k-points) on 16 vCPUs, summing to 9.5 min.", "r²SCAN+U search for the lowest filling of the orbitals, 4 runs (spin-polarised, light settings): from 65 s (32 atoms, 8 k-points) to 14 min (16 atoms, 16 k-points) on 4 vCPUs (Intel Xeon), summing to 27 min.", "r²SCAN+U single point (16 atoms, 4×4×4 k-mesh, spin-polarised): 90 s on 4 vCPUs (Intel Xeon).", "r²SCAN+U relaxation, 2 runs (16 atoms, 5×5×5 k-mesh, spin-polarised): 11 s (7 steps) and 35 s (6 steps) on 16 vCPUs.", "r²SCAN+U single point with band energies, 3 runs (32 atoms, 144 k-points, spin-polarised): from 29 s (bands at 73 k-points) to 1.7 min (bands at 74 k-points) on 16 vCPUs, summing to 3.3 min.", "Together these used 6.7 vCPU-hours."]}}